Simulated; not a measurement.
{"formula": "Na2In", "space_group": "C222_1", "property": "Bader charges", "method": {"name": "r²SCAN, with Bader's analysis of the density", "program": "our DFT code", "known_error": "In our tests on over 100 crystals, our DFT code's and VASP's mean charges of an element differed by 0.01 e in the median, and by about 0.3 e at most, in perchlorates, where our DFT code's match a calculation with all the electrons."}, "notes": ["A Bader charge is not an oxidation state: in a salt it's usually smaller, and in an alloy it also counts how the atoms share the space.", "Our own script averages the atoms' charges, and gives any maximum of the density on a bond between two like atoms of a non-metal or metalloid to those atoms.", "Electrons between the atoms, as in an electride, count as an atom's unless the density has a maximum there."], "caution": "The crystal's structure or ground state is in some doubt; see the notes after the results.", "values": {"mean_charges_e": {"Na": 0.72, "In": -1.45}, "mean_basin_volumes_Å3": {"Na": 13.4, "In": 61.1}}, "structure": {"cell": {"a": 8.787, "b": 13.744, "c": 11.632}, "sites": [["Na", "4a", 0.0888, 0, 0], ["Na", "4b", 0, 0.5663, 0.25], ["Na", "8c", 0.0887, 0.3622, 0.4171], ["Na", "8c", 0.1989, 0.1988, 0.1688], ["Na", "8c", 0.2256, 0.1223, 0.4577], ["In", "8c", 0.0435, 0.2128, 0.8775], ["In", "8c", 0.1742, 0.0523, 0.724]], "relaxed_in": "r²SCAN", "starting_structure": "a calculated one from the Materials Project"}, "ground_state": {"method": "r²SCAN", "program": "our DFT code", "energy_above_hull_meV_per_atom": 0, "magnetic_order": "none"}, "notes_on_the_results": {"notes": ["The remaining notes are on the crystal's structure and ground state.", "Learned potentials relaxed some other structures of this formula and put them higher, and DFT didn't calculate them, so one may still be lower."]}, "run_times": {"this_property": ["Our DFT code, r²SCAN single point with Bader charges (24 atoms, 144 k-points): 53 s on 16 vCPUs (AMD EPYC)."]}}